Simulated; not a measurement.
{"formula": "AgMgBr3", "space_group": "P-31m", "property": "electric field gradients and quadrupole couplings", "method": {"name": "r²SCAN+rVV10", "program": "dft", "known_error": "In our tests on 74 crystals, 83 quadrupole couplings of various elements lay typically 10% from the measured ones, and within 25% four times in five, though small ones can be far off."}, "notes": ["The gradients are for atoms at rest. Vzz is the tensor's principal value of largest size. A coupling is the size of eQVzz/h, for the isotope's tabulated quadrupole moment Q (Stone, IAEA, INDC(NDS)-0833, 2021).", "The remaining notes are on the crystal's structure and ground state.", "r²SCAN+rVV10 puts Cu's and Ag's filled d levels too high, so such a compound's gap is typically 1 to 2 eV too narrow, and can close."], "caution": "Some of these results are doubtful; see the notes after them.", "values": {"sites": {"Ag": {"Vzz_1e21_V_per_m2": 15.9, "asymmetry": 0.0}, "Mg": {"Vzz_1e21_V_per_m2": 0.033, "asymmetry": 0.0, "isotope": "25Mg", "quadrupole_coupling_size_MHz": 0.159, "highest_NQR_line_MHz": 0.048}, "Br": {"Vzz_1e21_V_per_m2": -11.7, "asymmetry": 0.91, "Vzz_axis": "at 75° to its shortest bond (to Ag)", "isotope": "79Br", "quadrupole_coupling_size_MHz": 87.2, "highest_NQR_line_MHz": 49.3}}}, "structure": {"cell": {"a": 6.96, "c": 6.282}, "sites": [["Ag", "2e", 0, 0, 0.2399], ["Mg", "2c", "1/3", "2/3", 0], ["Br", "6k", 0.3727, 0, 0.2449]], "relaxed_in": "r²SCAN+rVV10", "starting_structure": "a calculated one from the Alexandria database"}, "ground_state": {"method": "r²SCAN+rVV10", "program": "dft", "energy_above_hull_meV_per_atom": 41, "magnetic_order": "none"}, "notes_on_the_results": {"notes": ["By Löwdin's projections, Br's p orbital along the axis of Vzz holds 1.93 electrons, and the two across it 1.86 each on average. These counts move charge from anions to cations, so they compare only between sites with like neighbours, and to about 0.03 electron. In our tests an imbalance of under 0.2 electron followed the gradient poorly.", "Where the asymmetry is near 1, Vzz's sign and axis say little.", "The remaining notes are on the crystal's structure and ground state.", "The crystal's strongest bonds, judged by their lengths, formed layers before its relaxation, and now form a three-dimensional network."]}, "run_times": {"this_property": ["r²SCAN+rVV10 single point with electric field gradients (10 atoms, 150 k-points): 30 s on 4 vCPUs (Intel Xeon).", "r²SCAN+rVV10 single point (10 atoms, 150 k-points): 31 s on 4 vCPUs (Intel Xeon).", "Together these used 4.1 vCPU-minutes."]}}